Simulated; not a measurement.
{"formula": "TiAgZn", "space_group": "P4/nmm", "property": "Bader charges", "method": {"name": "r²SCAN, with Bader's analysis of the density", "program": "our DFT code", "known_error": "In our tests on over 100 crystals, our DFT code's and VASP's mean charges of an element differed by 0.01 e in the median, and by about 0.3 e at most, in perchlorates, where our DFT code's match a calculation with all the electrons."}, "notes": ["A Bader charge is not an oxidation state: in a salt it's usually smaller, and in an alloy it also counts how the atoms share the space.", "Our own script averages the atoms' charges, and gives any maximum of the density on a bond between two like atoms of a non-metal or metalloid to those atoms.", "Electrons between the atoms, as in an electride, count as an atom's unless the density has a maximum there."], "caution": "The crystal's structure or ground state is in some doubt; see the notes after the results.", "structure": {"origin_choice": 2, "cell": {"a": 2.816, "c": 12.212}, "sites": [["Ti", "2c", 0.25, 0.25, 0.0885], ["Ag", "2c", 0.25, 0.25, 0.4115], ["Zn", "2c", 0.25, 0.25, 0.7464]], "relaxed_in": "r²SCAN", "starting_structure": "a calculated one from the Alexandria database"}, "values": {"mean_charges_e": {"Ti": 0.49, "Ag": -0.14, "Zn": -0.35}, "mean_basin_volumes_Å3": {"Ti": 14.9, "Ag": 17.2, "Zn": 16.3}}, "ground_state": {"method": "r²SCAN", "program": "our DFT code", "energy_above_hull_meV_per_atom": 68, "magnetic_order": "antiferromagnetic"}, "notes_on_the_results": {"notes": ["The remaining notes are on the crystal's structure and ground state.", "Only some starts reach its moments, and DFT often gives such a metal moments that the real one lacks, so this one's may not be real."]}, "run_times": {"this_property": ["Our DFT code, r²SCAN single point with Bader charges (6 atoms, 900 k-points, spin-polarised): 1.8 min on 4 vCPUs (AMD EPYC)."]}}